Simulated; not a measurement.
{"formula": "Y2Cu2O2TeS", "space_group": "P4mm", "property": "band gap under pressure", "method": {"name": "r²SCAN, from cells of slightly less and more volume with the shape and atoms relaxed, at 0 K", "program": "dft", "known_error": "In our tests of r²SCAN on nine mostly stiff crystals without moments, the gap's dE/d ln V was on average 1.0 eV from the measured one and its dE/dP 7 meV per GPa, though a soft crystal's error per GPa can be many times that."}, "notes": ["The slopes leave out spin–orbit coupling, which can change them.", "The remaining notes are on the crystal's structure and ground state.", "r²SCAN puts Cu's and Ag's filled d levels too high, so such a compound's gap is typically 0.6 to 1.1 eV too narrow, and can close.", "With spin–orbit coupling a gap in r²SCAN is usually too narrow, so it needn't be nearer the real one than the gap without."], "structure": {"cell": {"a": 3.901, "c": 8.861}, "sites": [["Y", "1a", 0, 0, 0], ["Y", "1b", 0.5, 0.5, 0.2482], ["Cu", "2c", 0.5, 0, 0.6733], ["O", "2c", 0.5, 0, 0.1242], ["Te", "1a", 0, 0, 0.4635], ["S", "1b", 0.5, 0.5, 0.8219]], "relaxed_in": "r²SCAN", "starting_structure": "a calculated one from the Open Quantum Materials Database"}, "values": {"gap_slope_with_pressure_meV_per_GPa": 46.8, "gap_slope_with_log_volume_eV": -4.15, "least_direct_gap_slope_with_log_volume_eV": -4.15, "hydrostatic_bulk_modulus_GPa": 88.7}, "ground_state": {"method": "r²SCAN", "program": "dft", "energy_above_hull_meV_per_atom": 98, "band_gap_eV": 1.48, "band_gap_with_spin_orbit_eV": 1.34, "magnetic_order": "none"}, "notes_on_the_results": {"notes": ["With 2% less and more volume (steps of 0.02 in ln V), and the shape and atoms relaxed, the pressure changes by +1.85 and −1.70 GPa, which is a bulk modulus of 88.7 GPa. Each 1% of volume changes a by 0.26% and c by 0.47%.", "The r²SCAN gap changes by +82 meV when squeezed and by −84 meV when stretched, so dE/d ln V is −4.15 eV and dE/dP is 46.8 meV per GPa.", "The gap stays direct, so the least direct gap has nearly the same slope."]}, "run_times": {"this_property": ["r²SCAN relaxation in a fixed cell, 5 runs (8 atoms, 294 k-points): from 19 s (2 steps) to 39 s (5 steps) on 4 vCPUs (AMD EPYC), summing to 2.3 min.", "r²SCAN single point with band energies, 3 runs (8 atoms, bands at 24 k-points): from 9 s (72 k-points) to 10 s (64 k-points) on 4 vCPUs (AMD EPYC), summing to 29 s.", "Together these used 11 vCPU-minutes."]}}